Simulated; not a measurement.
{"formula": "CdZnS2", "space_group": "P-4m2", "property": "point defect", "of": {"defect": "In on Cd's site"}, "method": {"name": "r²SCAN supercell at one k-point, searched from several starting structures in PBEsol, corrected for its size, and set against HSE06's band edges", "program": "VASP 6.6.1, with our DFT code for the band edges and the permittivity, and pydefect 0.10.1 for the correction", "known_error": "Twenty donors' levels were 0.15 eV from measured ones on average, but the seven deeper than 0.1 eV were 0.4 off and the worst 1.4; formation energies were 0.5 eV off for Schottky and Frenkel pairs, nearly all in halides, and a like calculation of neutral oxygen vacancies was 0.8 eV off."}, "notes": ["Charges from +1 to −1 were calculated, in a supercell of 48 atoms whose images lie 10.5 Å apart. There, at one k-point, VASP relaxed eight defect structures with PBEsol, and then, with r²SCAN, the best at each charge that the defect held. A relaxation stops, often at its first step in the second functional, once it is predicted to gain under 4 meV more in the first or 8 meV in the second, and that gain is counted. One that runs out of steps may have up to 50 meV left. The size correction (after Kumagai and Oba) uses a static permittivity of 8.8 to 9.1 by axis.", "A DX centre isn't ruled out, since the search has missed that deep state of charge −1 in other such donors. Only the nearest neighbours are listed, so longer bonds may be left out. HSE06 often makes so wide a gap too narrow, by a few tenths of an eV or, in the widest, by over 2 eV, so levels may lie further from one edge or both than is given, and one just inside the true gap may be missed. The edges' error also passes into the formation energies of charged states, and of those with a shallow or localised carrier.", "The remaining notes are on the crystal's structure and ground state.", "The gap in r²SCAN is typically 20 to 30% too narrow, by our tests."], "structure": {"cell": {"a": 3.953, "c": 5.709}, "sites": [["Cd", "1a", 0, 0, 0], ["Zn", "1c", 0.5, 0.5, 0.5], ["S", "2g", 0, 0.5, 0.276]], "relaxed_in": "r²SCAN", "starting_structure": "a calculated one from the Materials Project"}, "values": {"host_band_gap_eV": 2.54, "stable_charges": [1, 0], "transition_levels": [{"charges": "+1/0", "above_valence_band_eV": 2.51, "below_conduction_band_eV": 0.03, "kind": "shallow donor"}], "formation_energy_with_fermi_level_at_valence_band_top_eV": {"+1": -1.65, "0": 0.86, "-1": 3.98}, "formation_energy_with_fermi_level_in_mid_gap_eV": -0.38, "growth_for_these_energies": {"favours_the_defect": "most", "chemical_potentials_from_elements_at_0_K_eV": {"In": 0.0, "Cd": -0.21}, "in_equilibrium_with": ["the phases into which the crystal would decompose, in its place", "solid ZnS from the Materials Project", "solid InS from the Materials Project"]}}, "ground_state": {"method": "r²SCAN", "program": "our DFT code", "energy_above_hull_meV_per_atom": 20, "magnetic_order": "none"}, "notes_on_the_results": {"notes": ["Aligned by the mean electrostatic potential, HSE06's valence-band top lies 0.42 eV below r²SCAN's, and its conduction-band bottom 0.20 eV above r²SCAN's, whose gap is 1.92 eV with the supercell's settings. Unless it is said below, a deep level stays put while those edges move, so its depth changes by that edge's shift.", "The level (+1/0) is shallow: no deeper state of its electron was found by a search that began in PBEsol, and a hydrogen-like model with a calculated band mass of 0.18 free-electron masses binds it by roughly 0.031 eV. No negative state was found to be stable in the gap (though the crossing (+1/−1) lies only 0.27 eV inside the conduction band).", "At a charge of +1, it has 4 S at 2.48 Å, where Cd had 4 S at 2.53 Å.", "At a charge of −1 it or the atoms near it can rearrange, but the best such structure that was found misses being stable by 0.58 eV where it comes nearest: it has 4 S at 2.69 to 2.94 Å and 1 Cd at 2.99 Å, where Cd had 4 S at 2.53 Å, and lies 0.8 Å off the site.", "These energies put the crystal 20 meV per atom above its competing phases, which is within the functional's error, so the chemical potentials are those at which those phases coexist.", "With the Fermi level less than 1.65 eV above the valence-band top its energy is below zero, so it would form until it had pushed the Fermi level back.", "The remaining notes are on the crystal's structure and ground state.", "Another structure of this formula, one built by analogy in space group I-42d, lies 12 meV per atom below the crystal."]}, "run_times": {"this_property": ["Our DFT code, r²SCAN single point (4 atoms, 96 k-points): 2 s on 4 vCPUs (Intel Xeon).", "Our DFT code, HSE06 single point (4 atoms, 108 k-points): 6 s on 16 vCPUs (Intel Xeon).", "Our DFT code, r²SCAN single point with band energies (4 atoms, 216 k-points, bands at 4 k-points): 4 s on 4 vCPUs (Intel Xeon).", "Our DFT code, r²SCAN DFPT Γ-point phonons, permittivity and Born charges with their ground state (4 atoms, 150 k-points, 600-point k-mesh for the field's response in a reduced basis): 1.7 min on 4 vCPUs (Intel Xeon).", "pydefect, finite-size charge corrections, 12 runs: 2 to 5 s each on 4 vCPUs, summing to 39 s.", "Its runs, timed or not, include those on the perfect crystal, and any on an element, but not those behind its hull of competing phases."]}}